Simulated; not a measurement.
{"film": "Ru", "face": "Ru(0001)", "precursor": "Ru(dmbd)(CO)3", "co_reactants": ["O3", "H2"], "abbreviations": {"dmbd": "2,3-dimethylbutadiene, C6H10"}, "about": "A calculated cycle of thermal atomic layer deposition (ALD), in growth on one face of the film itself, so it says nothing of nucleation on another material. Its values are calculated, and use a measurement only where they say so. The precursor and the process may never have been tried, and volatility wasn't calculated. * marks an adsorbed species, (g) a gas and (s) a solid. Formulas show which atoms are joined, and no multiple bonds.", "caveat": "In rev-vdW-DF2's tests of this slab with Cl, CO and an adatom, a finer k-mesh than the energies' moved an energy of adsorption by up to 0.01 eV (0.5%), a wider cell (where the site was the same) by 0.01 eV (0.6%), and more held layers by 0.07 eV (3.3%), where the percentages are of those energies' mean size.", "series": ["Thermal ALD on Ru(0001) with O3 and then H2, in which the metal's precursor changes", "Thermal ALD on Ru(0001) from Ru(dmbd)(CO)3, in which the co-reactant changes", "Thermal ALD from Ru(dmbd)(CO)3 and O3 and then H2, in which the film or its face changes"], "conditions": "Ru(dmbd)(CO)3 at 10 Pa for 2 s, then O3 at 100 Pa for 10 s, then H2 at 100 Pa for 10 s, each followed by 5 s in vacuum.", "method": {"slab": "The slab was cut from the crystal at rev-vdW-DF2's lattice (a = 2.711, c = 4.276 Å), and is 6.4 Å thick, with its lowest 50% of atoms held.", "dft": "Plane-wave PAW DFT in our DFT code. Each adsorbed fragment and each step was calculated alone on a slab about 11 to 14 Å wide. Learned potentials proposed poses and paths, and rev-vdW-DF2 gave the structures and the adsorbates' harmonic vibrations. r²SCAN+rVV10, optB88-vdW and RPBE are single points on those. optB88-vdW is close kin to rev-vdW-DF2, so their agreement shows little. RPBE has no dispersion, and can leave a molecule unbound on those structures, which acts as a false barrier to its landing, so its kinetics means little for bulky precursors.", "network": "The steps were listed by rule: the loss of each ligand, the scissions of small fragments, chosen transfers of H and of ligands, and the ways to volatile products. A step outside that list may be faster. A metal complex or silane that any of our cycles doses is taken only in the pose in which it lands, even where a step makes it on the face. Some have a form that is lower by 0.2 to about 2 eV, so such a step can be far too slow. A larger ligand breaks down only by the one or two routes that a rough search with the learned potential PET-MAD found easiest, and takes H in one order. That choice matters: for one Ru precursor, adding other cycles' carbon fragments cut the growth 7 to 600 times, and the precursor's own deposition thousands of times.", "rates": "Harmonic transition-state theory, on the adsorbates' own modes less a saddle's lowest, with those under 50 cm⁻¹ raised to that, and ideal gases with their full entropy. There's no tunnelling, and equivalent paths count once. Diffusion and a molecule's landing in its adsorbed state are assumed to have no barrier. An atom joins or leaves a solid, with no barrier, as a bare adatom. On a flat face a lone one usually lies well above the solid, so the last ligand may leave more easily at a real step or island. A metal atom can also do so with one of the face's O, as at a kink, and in a further run with one halogen. Either can give etching, which may or may not be real. Where DFT's layers of a compound film's own elements, or of Al or Zn, gather into islands, atoms also pass straight between those and the solids, which can speed etching as well as growth, though a step's values are a lone adatom's. Other atoms first have to leave theirs.", "simulation": "Our own mean-field rate equations, with 15 sites a nm² and nothing fitted to measurements, ran from the clean face for up to 100 cycles. Residues can go on building up for thousands, so even a growth that isn't marked as still changing may later fall, or stop. By-products never return, one with a metal, Si or B but no C or H leaves no faster than its vapour pressure in that functional allows (where it isn't also a reactant, and the calculated solids and 100 Pa of O2 can make it up; RPBE's is often many powers of ten above the others', and can give false etching), and the face keeps its structure. In a cycle, residues stay on top and block the face, and a solid that their chemical potentials favour is only noted. The precursor was also run by itself, on the steps that all its cycles on this face share, and once more with its metal's carbides, nitrides, oxides and phosphides free to grow and one atomic layer of the film within reach. Any carbon of its own can also become graphite, with no barrier, in a third such run, and in no other. In those three its own O, and its N except on a nitride, are crowded as its other fragments are. No other solid has a surface of its own, so the model can miss the growth of an oxide that ends a real window. The cycles ended sooner only where they repeated exactly, or were very slow to integrate. Any others are marked as still changing if their deposit varied by over 5% plus 0.005 atoms a nm² in the last 30, unless they swing. A swing's mean can depend on the time steps. Bare foreign adatoms that are under 1e-20 a site name no solid, unless the face also holds islands of them, or bare carbon chains.", "crowding": "A fragment's binding weakens as in DFT's layers of it, or of one with the same two or more atoms other than H, and steeply beyond the densest, which a small cell can make too sharp for a large ligand. Any other, and NH3, is raised by the layer's spreading pressure times its van der Waals footprint, and if it's volatile by at most its binding. Any attraction in DFT's layers is left out, unless single atoms gather into islands. A gas with a calculated vapour pressure counts as volatile above 1e-4 Pa, a sharp switch that can itself start or stop the growth. Only this cycle's own layers lend their curves, so another cycle on this face may crowd the same fragment differently. A molecule that may lie on top of the layer takes almost no room, so one that evaporates slowly can pile up past a layer. A metal complex's saddle is raised as its reactants are, and any other by the mean of its two sides. There are no hydrogen bonds between unlike species, so NH3 and H2O are hindered too much. In 5678 of our rev-vdW-DF2 calculations of a fragment or a saddle in a layer of another, made after this rule was chosen, the mean rise was 0.52 eV, and 0.80 eV by this rule, whose mean error was 0.50 eV (77% of the rises' mean size). 40% of those layers were of O, CO, Cl or F, and 75% on pure metals. A full layer can jam, since a step's products need their whole size in it, which can give a false lack of growth. Growth can be very sensitive to those sizes: making one residue 7% smaller cut one cycle's a hundredfold, and giving fragments that differ only in H their own sizes, in place of one, moved some onsets by over 200 K, in several functionals alike. The model also assumes that H crowds only H, that bare metal atoms crowd only each other, that a co-reactant's own O, N, halogen, Si, B, Al or Zn species crowd only each other (but for O beside a halide or oxide precursor), and that all the rest crowd each other. In DFT's layers those groups do crowd each other. The assumption stands in for a real layer's defects and for reactions on top of it, so the groups' amounts can add up to more than a real face holds. One further run has a single group. Where a layer was calculated in two cells, and its lone fragment binds more strongly in the wider one than in the narrower, that gain is left out, as is any smaller repulsion."}, "checks_against_measurements": ["This model missed our pass mark against published processes (70% of each outcome right, and temperatures within 50 K, better than guessing their median and 75% in order). So did an earlier version, whose cases guided its changes. It ran at its own doses, on flat faces, and is fitted to no case, but wasn't built blind to any. Growth counted, self-limited or not, at any temperature that the paper tried, unless one foreign solid stayed favoured. The figures are rev-vdW-DF2's. Its new cases are too few for a pass. Of 6 processes that grew the metal, it grew it in 3, but all of those are just old cases with one more dose. In 6 that grew an oxide or a nitride, it grew no metal, but nothing else either. For 7 precursors, its temperatures of decomposition were a mean 219 K from the published ones (42% of the absolute temperature; +162 K with its sign), or 120 K (23%; +40 K) if their carbon can become graphite, against 85 K for guessing their median. Many of the published ones are only upper bounds, and one is disputed. On the old cases, which are no test of the changes, it grew the metal in 19 of the 24 that did (RPBE in 4, and rev-vdW-DF2 in 2 if every adsorbate crowds every other), and wrongly in 3 of the 11 that didn't. It was off by 78 K (16%; +58 K) in 18 lowest reported temperatures of growth, against 47 K for guessing, and by 267 K (50%; +255 K) in 8 of decomposition, or 126 K (24%; +37 K) with graphite, against 86 K. Temperatures outside 50 to 650 °C count as those ends, and without graphite 9 of the 15 precursors didn't decompose below 650 °C. Most of the processes that grew the metal burn the ligands of Ru, Rh or Ir, and none confirms the model's growth from a chloride, or of a silicide or an aluminide.", "Against the tabulated enthalpies of 26 whole reactions of 12 precursors (halides, carbonyls and RuO₄), for each molecule of precursor, the mean absolute error was 1.57 eV (47% of the mean size) in rev-vdW-DF2, 1.59 (47%) in r²SCAN+rVV10, 1.94 (57%) in optB88-vdW and 1.76 (52%) in RPBE. Every one was too far uphill in every method, so the methods' spread doesn't show this error. VASP repeated three of them in all but RPBE, and was a further 0.05 to 0.36 eV uphill (2% to 13% of the error). In rev-vdW-DF2, 93 differences between them of over 0.3 eV (5.1 on average) were 15% off, and 95% had the right sign. So rev-vdW-DF2 missed our pass mark (0.5 eV and 15%). For 3 that burn two precursors' ligands, the mean absolute error was 5.53 eV (8.9% of the mean size) in rev-vdW-DF2, 4.46 (7.1%) in r²SCAN+rVV10, 5.67 (9.1%) in optB88-vdW and 4.88 (7.8%) in RPBE. So rev-vdW-DF2 missed our pass mark (the same).", "Against 15 barriers of small molecules on Ru, Rh, Ir and NiAl, derived from measurements (three are those of functionals that match molecular beams, one of them RPBE), the mean absolute error was 0.41 eV (46% of the mean size) in rev-vdW-DF2, 0.50 (55%) in r²SCAN+rVV10, 0.35 (39%) in optB88-vdW and 0.16 (18%) in RPBE. On average rev-vdW-DF2 put the 7 from the gas 0.56 eV (77%) too low, the 5 splittings on the surface 0.29 eV (31%) too low and the 3 recombinations 0.28 eV (22%) too high. In rev-vdW-DF2, 29 differences between them of over 0.2 eV (0.87 on average) were 58% off, and 86% had the right sign. So rev-vdW-DF2 missed our pass mark (0.2 eV and 25%, with differences under 50% off and 85% right in sign). RPBE met it. Trends between faces are barely tested. No measured case had a halogen, a precursor or a large ligand, or was on Mo or a silicide.", "Against 9 binding energies of H, O and small molecules on Ru, Rh and Ir, derived from measurements, the mean absolute error was 0.33 eV (29% of the mean size) in rev-vdW-DF2, 0.49 (43%) in r²SCAN+rVV10, 0.33 (29%) in optB88-vdW and 0.29 (25%) in RPBE. In rev-vdW-DF2, all of them were too strong. RPBE's error is mostly that of NH₃ and two alkanes, which it binds too weakly or not at all. In rev-vdW-DF2, 7 differences between them of over 0.2 eV (0.61 on average) were 25% off, and 100% had the right sign. So rev-vdW-DF2 missed our pass mark (0.2 eV and 25%, with differences under 50% off and 85% right in sign). Trends between faces are barely tested. No measured case had a halogen, a precursor or a large ligand, or was on Mo or a compound."], "this_network": {"fragments": 89, "steps": {"with a saddle": 152, "with no saddle on their lowest proposed path": 5, "with an estimated top": 5, "dropped, since a fragment of theirs falls apart by itself": 1}, "layers": 11}, "how_steps_are_given": "Each functional's list is the reaction energy and the barrier (electronic, in eV), and log10 of the rate constant per second at 200, 300 and 400 °C. All are for the bare face, and count from reactants that lie apart, so crowding changes them. A rate is the constant times each reactant's coverage, and a landing's is for one site at its dose's pressure. The bonds and the prefactor are rev-vdW-DF2's, and the prefactor goes with the electronic barrier at 300 °C. The lists of fastest steps rank only scissions, chosen transfers and desorption, and not additions or most other reverse steps, which may be faster.", "cycle": {"simulation": "rev-vdW-DF2's at 300 °C", "outcome": "self-limited growth", "its last cycle's balance for each Ru atom, to two figures, without traces but with side reactions, which an endless supply of gas can make huge": "Ru(dmbd)(CO)3(g) + 5.5e+06 O3(g) → Ru(s) + 6 CO2(g) + 3 CO(g) + 0.7 H2(g) + 8.2e+06 O2(g) + 4.3 H2O(g)", "route": "One closed route along that cycle's net flows, for one unit of Ru. Others run beside it, so its net reaction needn't be the balance. On balance this route takes up no H2.", "net": {"reaction": "Ru(dmbd)(CO)3(g) + 17 O3(g) → Ru(s) + 6 CO2(g) + 3 CO(g) + 17 O2(g) + 5 H2O(g)", "electronic energy, and free energy at 200, 300 and 400 °C with each gas at 1 bar, in eV": {"rev-vdW-DF2": [-54.59, -63.42, -65.28, -67.1], "r²SCAN+rVV10": [-62.4, -71.23, -73.09, -74.91], "optB88-vdW": [-55.47, -64.3, -66.16, -67.98], "RPBE": [-57.22, -66.05, -67.91, -69.73]}, "agreement": "The functionals agree on the sign at 300 °C, where they differ by up to 7.81 eV, or 11% of its mean size.", "by_other_methods": {"about": "Enthalpy at 298 K, partly from measurement. The gases and the solid's free atoms are in each method, in Gaussians, with rev-vdW-DF2's vibrations. The atoms condense by their elements' measured enthalpies of sublimation (CRC Handbook, 2000), and a compound forms from its elements in rev-vdW-DF2. It has no spin–orbit coupling, whose lowering of a heavy atom would put deposition further downhill. No rate or simulation uses it. Against the tabulated enthalpies of 12 reductions of gaseous halides and oxides by H₂, the mean absolute error was 0.46 eV (20% of the mean size) in ωB97M-V, 0.55 (23%) in ωB97M(2) and 0.35 (15%) in CCSD(T). So ωB97M-V missed our pass mark (0.5 eV and 15%). On the 26 reactions by which the slabs' methods were checked, the mean absolute error was 0.72 eV (21% of the mean size) in ωB97M-V, 0.85 (25%) in ωB97M(2) and 0.32 (9.4%) in CCSD(T). On the 3 that burn ligands, the mean absolute error was 1.68 eV (2.7% of the mean size) in ωB97M-V, 1.68 (2.7%) in ωB97M(2) and 0.32 (2.1%) in CCSD(T) (on the 1 that gave a value). No scored case had Rh or Ir.", "enthalpy_at_25_°C_eV": {"CCSD(T)": -61.99, "ωB97M-V": -67.48, "ωB97M(2)": -65.99}}}, "doses": [{"dose": "Ru(dmbd)(CO)3", "sum": "Ru(dmbd)(CO)3(g) → Ru(s) + CH2C(C)C(C)CH2* + 3 CO(g) + 3 H2(g)", "steps": [{"step": "Ru(dmbd)(CO)3(g) → Ru(dmbd)(CO)3*", "rev-vdW-DF2": [-3.77, 0.0, 3.7, 3.7, 3.6], "r²SCAN+rVV10": [-4.39, 0.0, 3.7, 3.7, 3.6], "optB88-vdW": [-3.63, 0.0, 3.7, 3.7, 3.6], "RPBE": [-0.92, 0.0, 3.7, 3.7, 3.6]}, {"step": "Ru(dmbd)(CO)3* → Ru(CH3C(CH)C(CH2)CH3)(CO)3* + H*", "note": "Its top is the highest of several saddles.", "rev-vdW-DF2": [-0.33, 0.28, 12.8, 12.9, 13.0], "r²SCAN+rVV10": [-0.41, 0.17, 13.0, 13.1, 13.1], "optB88-vdW": [-0.18, 0.41, 11.4, 11.7, 12.0], "RPBE": [-0.36, 0.57, 9.6, 10.3, 10.8], "bonds_at_the_saddle": "C–H 1.59 Å", "log10_prefactor": 15.3}, {"step": "Ru(CH3C(CH)C(CH2)CH3)(CO)3* → Ru(CO)3* + CH3C(CH)C(CH2)CH3*", "rev-vdW-DF2": [-0.63, 0.07, 11.8, 12.0, 12.1], "r²SCAN+rVV10": [-0.69, 0.11, 11.4, 11.6, 11.8], "optB88-vdW": [-0.53, 0.0, 12.7, 12.7, 12.7], "RPBE": [-0.53, 0.0, 13.0, 13.1, 13.1], "bonds_at_the_saddle": "Ru–C 2.80 Å", "log10_prefactor": 12.6}, {"step": "CH3C(CH)C(CH2)CH3* → CH3C(C)C(CH2)CH3* + H*", "rev-vdW-DF2": [-0.33, 0.25, 11.4, 11.7, 12.0], "r²SCAN+rVV10": [-0.37, 0.25, 11.4, 11.8, 12.0], "optB88-vdW": [-0.31, 0.27, 11.2, 11.6, 11.8], "RPBE": [-0.33, 0.25, 11.4, 11.7, 12.0], "bonds_at_the_saddle": "C–H 1.59 Å", "log10_prefactor": 13.9}, {"step": "CH3C(C)C(CH2)CH3* → CH3C(C)C(CH)CH3* + H*", "rev-vdW-DF2": [-0.56, 0.18, 12.2, 12.4, 12.5], "r²SCAN+rVV10": [-0.62, 0.16, 12.5, 12.6, 12.7], "optB88-vdW": [-0.47, 0.27, 11.3, 11.6, 11.9], "RPBE": [-0.53, 0.21, 11.9, 12.1, 12.3], "bonds_at_the_saddle": "C–H 1.49 Å", "log10_prefactor": 14.0}, {"step": "CH3C(C)C(CH)CH3* → CH3C(C)C(C)CH3* + H*", "rev-vdW-DF2": [-0.27, 0.3, 11.0, 11.4, 11.7], "r²SCAN+rVV10": [-0.29, 0.31, 10.9, 11.3, 11.6], "optB88-vdW": [-0.24, 0.33, 10.6, 11.1, 11.4], "RPBE": [-0.27, 0.3, 10.9, 11.4, 11.7], "bonds_at_the_saddle": "C–H 1.59 Å", "log10_prefactor": 14.0}, {"step": "CH3C(C)C(C)CH3* → CH3C(C)C(C)CH2* + H*", "rev-vdW-DF2": [-0.09, 0.78, 6.2, 7.3, 8.2], "r²SCAN+rVV10": [-0.2, 0.73, 6.6, 7.7, 8.5], "optB88-vdW": [0.01, 0.88, 5.0, 6.4, 7.4], "RPBE": [0.14, 0.99, 3.9, 5.5, 6.6], "bonds_at_the_saddle": "C–H 1.47 Å", "log10_prefactor": 14.2}, {"step": "CH3C(C)C(C)CH2* → CH2C(C)C(C)CH2* + H*", "rev-vdW-DF2": [-0.02, 0.9, 4.7, 6.1, 7.1], "r²SCAN+rVV10": [-0.12, 0.86, 5.1, 6.4, 7.4], "optB88-vdW": [0.08, 1.0, 3.7, 5.3, 6.4], "RPBE": [0.23, 1.12, 2.4, 4.2, 5.5], "bonds_at_the_saddle": "C–H 1.45 Å", "log10_prefactor": 14.0}, {"step": "Ru(CO)3* → Ru(CO)2* + CO*", "note": "Its top isn't a converged saddle, but is held where a learned potential's was.", "rev-vdW-DF2": [-0.11, 0.21, 11.0, 11.3, 11.6], "r²SCAN+rVV10": [-0.18, 0.24, 10.7, 11.1, 11.4], "optB88-vdW": [-0.08, 0.23, 10.8, 11.2, 11.5], "RPBE": [-0.05, 0.26, 10.4, 10.9, 11.2], "log10_prefactor": 13.2}, {"step": "Ru(CO)2* → Ru(CO)* + CO*", "rev-vdW-DF2": [0.18, 0.41, 9.1, 9.9, 10.5], "r²SCAN+rVV10": [0.25, 0.51, 8.0, 9.0, 9.7], "optB88-vdW": [0.07, 0.33, 10.0, 10.6, 11.1], "RPBE": [-0.23, 0.13, 12.1, 12.4, 12.6], "bonds_at_the_saddle": "Ru–O 3.27 Å", "log10_prefactor": 13.5}, {"step": "Ru(CO)* → Ru* + CO*", "rev-vdW-DF2": [-0.19, 0.27, 10.0, 10.5, 10.9], "r²SCAN+rVV10": [-0.21, 0.27, 9.9, 10.5, 10.8], "optB88-vdW": [-0.22, 0.26, 10.1, 10.5, 10.9], "RPBE": [-0.22, 0.31, 9.6, 10.2, 10.6], "bonds_at_the_saddle": "Ru–C 2.84 Å", "log10_prefactor": 12.9}, {"step": "CO* → CO(g)", "times": "3", "rev-vdW-DF2": [2.03, 2.03, -5.3, -1.7, 0.8], "r²SCAN+rVV10": [2.22, 2.22, -7.3, -3.4, -0.6], "optB88-vdW": [1.99, 1.99, -4.8, -1.3, 1.1], "RPBE": [1.65, 1.65, -1.2, 1.7, 3.7], "log10_prefactor": 16.2}, {"step": "2 H* → H2*, with no saddle by assumption", "times": "3", "note": "Many starts of H2* fell apart as they relaxed on the learned potential PET-MAD, so the simulation lets it split and rejoin with no saddle, beside any path that has one. DFT didn't test that.", "reaction_energy_eV": {"rev-vdW-DF2": 0.71, "r²SCAN+rVV10": 0.77, "optB88-vdW": 0.67, "RPBE": 0.66}}, {"step": "H2* → H2(g)", "times": "3", "rev-vdW-DF2": [0.52, 0.52, 9.1, 9.9, 10.5], "r²SCAN+rVV10": [0.69, 0.69, 7.3, 8.5, 9.3], "optB88-vdW": [0.44, 0.44, 9.9, 10.6, 11.1], "RPBE": [0.28, 0.28, 11.6, 12.0, 12.3], "log10_prefactor": 14.5}, {"step": "Ru* → Ru(s)", "reaction_energy_eV": {"rev-vdW-DF2": -1.34, "r²SCAN+rVV10": -1.37, "optB88-vdW": -1.26, "RPBE": -1.24}}]}, {"dose": "O3", "sum": "CH2C(C)C(C)CH2* + 17 O3(g) → 6 CO2(g) + 2 H2(g) + 17 O2(g) + 5 O*", "steps": [{"step": "O3(g) → O2* + O*", "times": "17", "note": "No minimum was found for O3*, whose pieces stand for it.", "rev-vdW-DF2": [-5.37, 0.0, 5.1, 5.0, 5.0], "r²SCAN+rVV10": [-5.83, 0.0, 5.1, 5.0, 5.0], "optB88-vdW": [-5.46, 0.0, 5.1, 5.0, 5.0], "RPBE": [-4.38, 0.0, 5.1, 5.0, 5.0]}, {"step": "CH2C(C)C(C)CH2* + O* → CH2C(C)C(C)CH2O*", "rev-vdW-DF2": [1.21, 1.69, -4.7, -1.6, 0.6], "r²SCAN+rVV10": [1.38, 1.95, -7.5, -3.9, -1.3], "optB88-vdW": [1.19, 1.63, -4.1, -1.1, 1.0], "RPBE": [1.18, 1.66, -4.4, -1.3, 0.8], "bonds_at_the_saddle": "C–O 1.99 Å", "log10_prefactor": 13.3}, {"step": "CH2C(C)C(C)CH2O* → CH2C(C)C(C)CHO* + H*", "rev-vdW-DF2": [-0.28, 0.91, 5.0, 6.4, 7.5], "r²SCAN+rVV10": [-0.37, 0.9, 5.0, 6.5, 7.5], "optB88-vdW": [-0.18, 1.0, 4.0, 5.6, 6.7], "RPBE": [-0.22, 1.03, 3.7, 5.3, 6.5], "bonds_at_the_saddle": "C–H 1.59 Å", "log10_prefactor": 14.4}, {"step": "CH2C(C)C(C)CHO* → CH2C(C)C(C)CO* + H*", "rev-vdW-DF2": [0.16, 0.79, 6.8, 8.1, 9.0], "r²SCAN+rVV10": [0.16, 0.87, 6.0, 7.4, 8.4], "optB88-vdW": [0.19, 0.79, 6.9, 8.1, 9.0], "RPBE": [-0.05, 0.58, 9.0, 9.9, 10.5], "bonds_at_the_saddle": "C–H 1.56 Å", "log10_prefactor": 15.0}, {"step": "CH2C(C)C(C)CO* → CH2C(C)CC* + CO*", "rev-vdW-DF2": [-0.51, 0.65, 6.9, 8.1, 8.9], "r²SCAN+rVV10": [-0.61, 0.71, 6.3, 7.5, 8.4], "optB88-vdW": [-0.54, 0.61, 7.3, 8.4, 9.1], "RPBE": [-0.62, 0.71, 6.3, 7.5, 8.4], "bonds_at_the_saddle": "C–C 2.05 Å", "log10_prefactor": 13.8}, {"step": "CH2C(C)CC* → CH2CCC* + C*", "rev-vdW-DF2": [-0.16, 1.26, 0.9, 3.1, 4.7], "r²SCAN+rVV10": [-0.24, 1.39, -0.6, 1.9, 3.7], "optB88-vdW": [-0.17, 1.22, 1.3, 3.5, 5.0], "RPBE": [-0.15, 1.09, 2.7, 4.6, 6.0], "bonds_at_the_saddle": "C–C 1.91 Å", "log10_prefactor": 14.2}, {"step": "CH2CCC* → CHCCC* + H*", "rev-vdW-DF2": [-0.12, 0.62, 8.1, 9.0, 9.7], "r²SCAN+rVV10": [-0.19, 0.59, 8.4, 9.3, 9.9], "optB88-vdW": [-0.02, 0.71, 7.1, 8.2, 9.0], "RPBE": [0.0, 0.72, 7.0, 8.1, 8.9], "bonds_at_the_saddle": "C–H 1.50 Å", "log10_prefactor": 14.5}, {"step": "CHCCC* → CHC* + C2*", "rev-vdW-DF2": [-0.2, 1.25, -0.1, 2.2, 3.7], "r²SCAN+rVV10": [-0.32, -0.2, 2.0, 3.6], "optB88-vdW": [-0.15, 1.34, -1.0, 1.4, 3.1], "RPBE": [-0.18, 1.29, -0.4, 1.9, 3.5], "bonds_at_the_saddle": "C–C 1.91 Å", "log10_prefactor": 13.2}, {"step": "CHC* + O* → CHCO*", "rev-vdW-DF2": [0.84, 2.14, -9.6, -5.6, -2.8], "r²SCAN+rVV10": [0.98, 2.37, -12.0, -7.6, -4.5], "optB88-vdW": [0.85, 2.1, -9.2, -5.3, -2.5], "RPBE": [0.65, 2.05, -8.7, -4.9, -2.2], "bonds_at_the_saddle": "C–O 1.81 Å", "log10_prefactor": 13.2}, {"step": "CHCO* → CO* + CH*", "rev-vdW-DF2": [-0.89, 0.36, 10.0, 10.6, 11.1], "r²SCAN+rVV10": [-0.95, 0.43, 9.3, 10.1, 10.6], "optB88-vdW": [-0.99, 0.34, 10.2, 10.8, 11.3], "RPBE": [-1.11, 0.26, 11.1, 11.5, 11.9], "bonds_at_the_saddle": "C–C 1.74 Å", "log10_prefactor": 13.8}, {"step": "C2* + O* → CCO*", "rev-vdW-DF2": [0.15, 2.1, -9.1, -5.2, -2.5], "r²SCAN+rVV10": [0.38, 2.34, -11.6, -7.3, -4.2], "optB88-vdW": [0.06, 2.11, -9.2, -5.3, -2.5], "RPBE": [-0.3, 2.02, -8.3, -4.5, -1.9], "bonds_at_the_saddle": "C–O 1.78 Å", "log10_prefactor": 13.3}, {"step": "CCO* → CO* + C*", "rev-vdW-DF2": [-0.63, 0.38, 9.0, 9.6, 10.0], "r²SCAN+rVV10": [-0.81, 0.31, 9.7, 10.2, 10.6], "optB88-vdW": [-0.62, 0.43, 8.4, 9.2, 9.7], "RPBE": [-0.59, 0.44, 8.4, 9.1, 9.6], "bonds_at_the_saddle": "C–C 1.76 Å", "log10_prefactor": 13.0}, {"step": "O2* → O2(g)", "times": "17", "rev-vdW-DF2": [1.0, 1.0, 5.8, 7.5, 8.7], "r²SCAN+rVV10": [0.82, 0.82, 7.7, 9.1, 10.1], "optB88-vdW": [1.02, 1.02, 5.5, 7.3, 8.5], "RPBE": [0.36, 0.36, 12.6, 13.1, 13.1], "log10_prefactor": 16.3}, {"step": "CH* → C* + H*", "rev-vdW-DF2": [0.05, 0.84, 5.2, 6.6, 7.6], "r²SCAN+rVV10": [-0.04, 0.82, 5.4, 6.8, 7.8], "optB88-vdW": [0.11, 0.9, 4.6, 6.1, 7.2], "RPBE": [0.12, 0.9, 4.7, 6.2, 7.2], "bonds_at_the_saddle": "C–H 1.62 Å", "log10_prefactor": 14.1}, {"step": "C* + O* → CO*", "times": "3", "rev-vdW-DF2": [0.25, 2.28, -10.4, -6.1, -3.2], "r²SCAN+rVV10": [0.44, 2.51, -12.7, -8.1, -4.8], "optB88-vdW": [0.18, 2.3, -10.6, -6.3, -3.3], "RPBE": [-0.21, 2.21, -9.6, -5.5, -2.6], "bonds_at_the_saddle": "C–O 1.77 Å", "log10_prefactor": 13.9}, {"step": "CO* + O* → CO2*", "times": "6", "rev-vdW-DF2": [1.39, 1.67, -4.9, -1.8, 0.4], "r²SCAN+rVV10": [1.45, 1.85, -6.7, -3.3, -0.9], "optB88-vdW": [1.46, 1.68, -5.0, -1.9, 0.3], "RPBE": [1.5, 1.68, -4.9, -1.8, 0.3], "bonds_at_the_saddle": "O–C 1.69 Å", "log10_prefactor": 12.9}, {"step": "CO2* → CO2(g)", "times": "6", "rev-vdW-DF2": [0.5, 0.5, 10.9, 11.8, 12.4], "r²SCAN+rVV10": [0.74, 0.74, 8.3, 9.7, 10.6], "optB88-vdW": [0.45, 0.45, 11.4, 12.2, 12.8], "RPBE": [-0.37, 0.0, 13.0, 13.1, 13.1], "log10_prefactor": 16.2}, {"step": "2 H* → H2*, with no saddle by assumption", "times": "2", "values": "as above"}, {"step": "H2* → H2(g)", "times": "2", "values": "as above"}]}, {"dose": "H2", "sum": "5 H2(g) + 5 O* → 5 H2O(g)", "steps": [{"step": "H2(g) → H2*", "times": "5", "rev-vdW-DF2": [-0.52, 0.0, 5.8, 5.7, 5.7], "r²SCAN+rVV10": [-0.69, 0.0, 5.8, 5.7, 5.7], "optB88-vdW": [-0.44, 0.0, 5.8, 5.7, 5.7], "RPBE": [-0.28, 0.0, 5.8, 5.7, 5.7]}, {"step": "H2* → 2 H*, with no saddle by assumption", "times": "5", "note": "Many starts of H2* fell apart as they relaxed on the learned potential PET-MAD, so the simulation lets it split and rejoin with no saddle, beside any path that has one. DFT didn't test that.", "reaction_energy_eV": {"rev-vdW-DF2": -0.71, "r²SCAN+rVV10": -0.77, "optB88-vdW": -0.67, "RPBE": -0.66}}, {"step": "H* + O* → OH*", "times": "10", "rev-vdW-DF2": [0.73, 1.64, -3.7, -0.7, 1.5], "r²SCAN+rVV10": [0.81, 1.77, -5.1, -1.8, 0.5], "optB88-vdW": [0.7, 1.64, -3.7, -0.7, 1.5], "RPBE": [0.67, 1.62, -3.5, -0.5, 1.6], "bonds_at_the_saddle": "O–H 1.33 Å", "log10_prefactor": 13.8}, {"step": "2 OH* → H2O* + O*", "times": "5", "rev-vdW-DF2": [-0.2, 0.33, 9.9, 10.3, 10.6], "r²SCAN+rVV10": [-0.18, 0.43, 8.9, 9.5, 10.0], "optB88-vdW": [-0.21, 0.33, 9.9, 10.4, 10.7], "RPBE": [-0.39, 0.18, 11.5, 11.7, 11.8], "bonds_at_the_saddle": "O–H 1.30 Å, H–O 1.16 Å", "log10_prefactor": 13.3}, {"step": "H2O* → H2O(g)", "times": "5", "rev-vdW-DF2": [0.61, 0.61, 9.0, 9.9, 10.6], "r²SCAN+rVV10": [0.74, 0.74, 7.6, 8.8, 9.6], "optB88-vdW": [0.61, 0.61, 9.0, 10.0, 10.6], "RPBE": [0.17, 0.17, 13.0, 13.1, 13.1], "log10_prefactor": 15.3}]}]}, "competing_reactions": {"fastest_steps_of_each_reactant_and_ligand": {"Ru(dmbd)(CO)3*": [{"step": "Ru(dmbd)(CO)3* → Ru(CH3C(CH)C(CH2)CH3)(CO)3* + H*", "values": "as above"}, {"step": "Ru(dmbd)(CO)3* → Ru(dmbd)(CO)2* + CO*", "rev-vdW-DF2": [-0.43, 0.2, 10.1, 10.6, 10.9], "r²SCAN+rVV10": [-0.44, 0.17, 10.5, 10.9, 11.1], "optB88-vdW": [-0.41, 0.27, 9.4, 10.0, 10.4], "RPBE": [-0.95, 0.0, 12.6, 12.6, 12.6], "bonds_at_the_saddle": "Ru–C 2.49 Å", "log10_prefactor": 12.4}, {"step": "Ru(dmbd)(CO)3* → Ru(CO)3* + dmbd*", "note": "Its top isn't a converged saddle, but is held where a learned potential's was.", "rev-vdW-DF2": [-0.54, 0.3, 2.7, 4.3], "r²SCAN+rVV10": [-0.63, 1.33, -0.3, 2.1, 3.9], "optB88-vdW": [-0.34, 1.31, -0.1, 2.3, 4.0], "RPBE": [-0.5, 1.12, 1.9, 4.0, 5.4], "log10_prefactor": 13.8}, {"step": "Ru(dmbd)(CO)3* → Ru(dmbd)(CO)3(g)", "rev-vdW-DF2": [3.77, 3.77, -20.1, -13.1, -8.2], "r²SCAN+rVV10": [4.39, 4.39, -26.7, -18.5, -12.8], "optB88-vdW": [3.63, 3.63, -18.7, -11.9, -7.1], "RPBE": [0.92, 0.92, 10.2, 12.0, 13.1], "log10_prefactor": 20.1}], "H2*": [{"step": "H2* → 2 H*", "rev-vdW-DF2": [-0.71, 0.04, 13.0, 13.1, 13.1], "r²SCAN+rVV10": [-0.77, 0.02, 13.0, 13.1, 13.1], "optB88-vdW": [-0.67, 0.05, 13.0, 13.1, 13.1], "RPBE": [-0.66, 0.04, 13.0, 13.1, 13.1], "bonds_at_the_saddle": "H–H 1.18 Å", "log10_prefactor": 13.4}, {"step": "H2* → H2(g)", "values": "as above"}], "dmbd*": [{"step": "dmbd* → CH3C(CH)C(CH2)CH3* + H*", "rev-vdW-DF2": [-0.42, 0.22, 11.9, 12.1, 12.3], "r²SCAN+rVV10": [-0.47, 0.22, 11.8, 12.1, 12.3], "optB88-vdW": [-0.37, 0.27, 11.4, 11.7, 11.9], "RPBE": [-0.39, 0.25, 11.5, 11.8, 12.0], "bonds_at_the_saddle": "C–H 1.56 Å", "log10_prefactor": 14.0}, {"step": "dmbd* + O* → CH3C(CH)C(CH2)CH3* + OH*", "rev-vdW-DF2": [0.31, 1.32, 0.5, 2.8, 4.4], "r²SCAN+rVV10": [0.34, 1.42, -0.6, 1.9, 3.6], "optB88-vdW": [0.32, 1.37, 0.0, 2.3, 4.0], "RPBE": [0.28, 1.35, 0.2, 2.6, 4.2], "bonds_at_the_saddle": "C–H 1.50 Å, H–O 1.28 Å", "log10_prefactor": 14.4}, {"step": "dmbd* → dmbd(g)", "rev-vdW-DF2": [2.54, 2.54, -9.0, -4.2, -0.8], "r²SCAN+rVV10": [2.95, 2.95, -13.4, -7.8, -3.9], "optB88-vdW": [2.28, 2.28, -6.2, -1.9, 1.1], "RPBE": [0.68, 0.68, 10.8, 12.2, 13.1], "log10_prefactor": 18.2}], "CO*": [{"step": "CO* → CO(g)", "values": "as above"}, {"step": "CO* → C* + O*", "rev-vdW-DF2": [-0.25, 2.03, -8.7, -5.1, -2.5], "r²SCAN+rVV10": [-0.44, 2.07, -9.1, -5.4, -2.8], "optB88-vdW": [-0.18, 2.13, -9.8, -5.9, -3.2], "RPBE": [0.21, 2.42, -12.9, -8.5, -5.4], "bonds_at_the_saddle": "C–O 1.77 Å", "log10_prefactor": 12.8}]}, "the_precursor_alone": {"about": "One dose and purge of the precursor on the clean face at 400 °C, in rev-vdW-DF2's simulation.", "gases_given_off_less_taken_up_per_nm2": {"H2(g)": 8.7, "CO(g)": 8.7, "Ru(dmbd)(CO)3(g)": -2.9, "C2H2(g)": 0.25}, "left_on_each_nm2": {"CH3C(C)CCH*": 2.7, "C2*": 1.5, "CH*": 0.096, "CHC*": 0.061}, "one_of_its_routes": "Ru(dmbd)(CO)3(g) → Ru(s) + CH3C(C)CCH* + 1/2 C2H2(g) + 3 CO(g) + 5/2 H2(g)", "steps": [{"step": "Ru(dmbd)(CO)3(g) → Ru(dmbd)(CO)3*", "values": "as above"}, {"step": "Ru(dmbd)(CO)3* → Ru(CH3C(CH)C(CH2)CH3)(CO)3* + H*", "values": "as above"}, {"step": "Ru(CH3C(CH)C(CH2)CH3)(CO)3* → Ru(CO)3* + CH3C(CH)C(CH2)CH3*", "values": "as above"}, {"step": "CH3C(CH)C(CH2)CH3* → CH3C(C)C(CH2)CH3* + H*", "values": "as above"}, {"step": "CH3C(C)C(CH2)CH3* → CH3C(C)C(CH)CH3* + H*", "values": "as above"}, {"step": "CH3C(C)C(CH)CH3* → CH3C(C)CCH3* + CH*", "rev-vdW-DF2": [0.05, 0.79, 4.9, 6.4, 7.4], "r²SCAN+rVV10": [-0.07, 0.83, 4.5, 6.0, 7.1], "optB88-vdW": [0.05, 0.81, 4.8, 6.2, 7.3], "RPBE": [0.14, 0.83, 4.5, 6.0, 7.1], "bonds_at_the_saddle": "C–C 1.94 Å", "log10_prefactor": 13.3}, {"step": "Ru(CO)3* → Ru(CO)2* + CO*", "values": "as above"}, {"step": "CH3C(C)CCH3* → CH3C(C)CCH2* + H*", "rev-vdW-DF2": [-0.33, 0.33, 10.5, 10.9, 11.2], "r²SCAN+rVV10": [-0.35, 0.35, 10.2, 10.7, 11.1], "optB88-vdW": [-0.26, 0.41, 9.7, 10.2, 10.7], "RPBE": [-0.22, 0.42, 9.6, 10.2, 10.6], "bonds_at_the_saddle": "C–H 1.55 Å", "log10_prefactor": 13.8}, {"step": "CH3C(C)CCH2* → CH3C(C)CCH* + H*", "rev-vdW-DF2": [-0.32, 0.38, 10.3, 10.9, 11.2], "r²SCAN+rVV10": [-0.39, 0.34, 10.7, 11.2, 11.5], "optB88-vdW": [-0.21, 0.48, 9.3, 10.0, 10.5], "RPBE": [-0.26, 0.42, 9.9, 10.5, 10.9], "bonds_at_the_saddle": "C–H 1.52 Å", "log10_prefactor": 14.2}, {"step": "Ru(CO)2* → Ru(CO)* + CO*", "values": "as above"}, {"step": "Ru(CO)* → Ru* + CO*", "values": "as above"}, {"step": "CO* → CO(g)", "times": "3", "values": "as above"}, {"step": "2 CH* → C2H2*", "times": "1/2", "rev-vdW-DF2": [0.42, 1.22, -0.2, 2.1, 3.7], "r²SCAN+rVV10": [0.53, 1.34, -1.6, 1.0, 2.7], "optB88-vdW": [0.45, 1.23, -0.4, 2.0, 3.6], "RPBE": [0.38, 1.17, 0.3, 2.5, 4.1], "bonds_at_the_saddle": "C–C 2.09 Å", "log10_prefactor": 12.8}, {"step": "C2H2* → C2H2(g)", "times": "1/2", "rev-vdW-DF2": [3.22, 3.22, -17.1, -11.2, -7.1], "r²SCAN+rVV10": [3.5, 3.5, -20.1, -13.7, -9.2], "optB88-vdW": [3.0, 3.0, -14.8, -9.3, -5.5], "RPBE": [2.42, 2.42, -8.7, -4.2, -1.1], "log10_prefactor": 17.1}, {"step": "2 H* → H2*, with no saddle by assumption", "times": "5/2", "values": "as above"}, {"step": "H2* → H2(g)", "times": "5/2", "values": "as above"}, {"step": "Ru* → Ru(s)", "values": "as above"}]}, "by_thermodynamics": {"about": "Each reactant's most favourable overall reaction by itself or with the film, whatever its rate, among the calculated solids and this network's gases, by rev-vdW-DF2's free energy at 300 °C.", "Ru(dmbd)(CO)3": {"reaction": "Ru(dmbd)(CO)3(g) → Ru(s) + 5 C(s) + 3/2 CO2(g) + 5/2 CH4(g)", "electronic energy, and free energy at 200, 300 and 400 °C with each gas at 1 bar, in eV": {"rev-vdW-DF2": [-3.3, -4.96, -5.27, -5.58], "r²SCAN+rVV10": [-3.36, -5.02, -5.33, -5.63], "optB88-vdW": [-3.24, -4.9, -5.21, -5.51], "RPBE": [-2.76, -4.42, -4.73, -5.03]}, "agreement": "The functionals agree on the sign at 300 °C, where they differ by up to 0.60 eV, or 12% of its mean size."}, "O3": {"reaction": "3/2 Ru(s) + O3(g) → 3/2 RuO2(s)", "electronic energy, and free energy at 200, 300 and 400 °C with each gas at 1 bar, in eV": {"rev-vdW-DF2": [-6.59, -5.51, -5.3, -5.09], "r²SCAN+rVV10": [-7.4, -6.32, -6.11, -5.9], "optB88-vdW": [-7.05, -5.96, -5.75, -5.54], "RPBE": [-5.23, -4.15, -3.94, -3.73]}, "agreement": "The functionals agree on the sign at 300 °C, where they differ by up to 2.17 eV, or 41% of its mean size."}, "H2": "none"}, "decomposition_in_the_gas": {"method": "Single points in Gaussian bases in our DFT code, on PBE0-D3(BJ) structures, for the single steps that a search with the learned potential OrbMol-v2 found likeliest. Saddles have transition-state theory's rates, and bonds that break without one a ceiling, from rejoining at every collision. The rates are for 10 Pa of the vapour in 100 Pa of N2, and are forward ones alone, so less is lost where the products rejoin. Surfaces, chains and routes of several steps aren't counted, and can be far faster. Against 5 measured rates of silanes' and aluminium alkyls' eliminations at high pressure, the rates were off by a mean factor of 18.1 in ωB97M-V, 19.8 in PBE0-D3(BJ) and 86.0 in r²SCAN-D4. As free-energy barriers, in ωB97M-V, 8 differences between them of over 0.2 eV (0.68 on average) were 29% off, and 100% had the right sign. So ωB97M-V missed our pass mark (tenfold, with differences under 50% off and 85% right in sign). No transition metal's rate was checked, nor the slowing at low pressure. These rates aren't in the simulation.", "Ru(dmbd)(CO)3": {"fastest_at_400_°C": "Ru(dmbd)(CO)3 → Ru(dmbd)(CO)2 + CO", "log10 of a ceiling on the calculated channels' forward rate per second at 200, 300 and 400 °C": {"ωB97M-V": [0.7, 3.8, 5.8], "PBE0-D3(BJ)": [-1.4, 2.1, 4.5], "r²SCAN-D4": [-1.9, 1.7, 4.2], "ωB97M(2)": [-1.0, 2.4, 4.8], "CCSD(T)": [0.2, 3.4, 5.5]}}, "O3": {"fastest_at_400_°C": "O3 → O2 + O", "log10 of a ceiling on the calculated channels' forward rate per second at 200, 300 and 400 °C": {"ωB97M-V": [0.5, 1.8, 2.7], "PBE0-D3(BJ)": [0.5, 1.8, 2.7], "r²SCAN-D4": [-1.4, 0.2, 1.4], "ωB97M(2)": [0.3, 1.6, 2.5], "CCSD(T)": [-1.6, 0.1, 1.3]}}, "H2": {"fastest_at_400_°C": "H2 → 2 H", "log10 of a ceiling on the calculated channels' forward rate per second at 200, 300 and 400 °C": {"ωB97M-V": [-39.8, -31.6, -25.8], "PBE0-D3(BJ)": [-38.0, -30.1, -24.5], "r²SCAN-D4": [-39.4, -31.3, -25.6], "ωB97M(2)": [-39.8, -31.6, -25.8], "CCSD(T)": [-40.2, -31.9, -26.1]}}}}, "simulated_growth": {"about": "Simulated every 25 °C. Growth is the metal's atoms a nm² in the last cycle, and counts from 0.15. It's unlimited, as in chemical vapour deposition, if it's over 30 or if a dose of the precursor by itself still deposits over a quarter as much after 200 to 1,900 s of it, on the shared steps, which lack any traps or routes that this cycle's add. That deposit may then still be changing, by tenfold or more. What one reactant deposits otherwise is named at about that share, and etching is a net loss of the metal. Such rates assume an endless supply of gas. Self-limited growth needn't be saturated, since the cycle may clear the residues that stop a reactant by itself. A window is where growth is self-limited, the metal's share of the deposit is within 9 at.% of the film's, the precursor doesn't go on depositing with its residues, and no foreign solid is named. One is named only if it's favoured at the end of every dose (in unlimited growth, of the precursor's), among the elements and the incomplete set of compounds, nearly all binary, that were calculated. The face also has to hold over one atom a nm² of each of its foreign elements, even if only in whole ligands, so a solid may be favoured within a window too. Of several, the one that gains most for each of its atoms is named, though another may be more stable. All four functionals put every checked deposition from a halide, a carbonyl or RuO4 too far uphill, by about half of its enthalpy's mean size, so a lack of growth, or etching, may be false even where they agree.", "doubt": "The precursor's carbon has no sink in the model's main runs, so any that stays shuts the face, and limits the growth by assumption. A lack of deposition by the precursor alone, or a window's upper end, is therefore no sign that it's stable. In the other limit, if its carbon can also become graphite with no barrier, which may be too easy, the precursor alone first goes on depositing at 275 °C in rev-vdW-DF2. Only bare C atoms and chains become graphite, so any other fragments can jam the face, and delay that by over 100 K. Whether rev-vdW-DF2 has a window rests on which adsorbates are assumed to crowd each other.", "rev-vdW-DF2": {"outcomes": {"50 to 125 °C": "no growth of Ru, with solid RuO2 favoured", "150 °C": "no growth of Ru", "175 to 650 °C": "self-limited growth"}, "°C": [100, 150, 200, 250, 300, 350, 400], "Ru in a cycle": [0, 0.1, 2.9, 2.9, 2.9, 2.9, 2.9], "Ru from the precursor alone, with no sink for its carbon": [0.0057, 0, 0, 0, 0, 0, 0.035], "the same if its residues can form solids": [0.0057, 0, 0, 0, 0, 0, 0.06], "Ru from the precursor alone, if its residues can form solids, and its carbon graphite, with no barrier": [0.013, 0, 0, 0.0069, 3.7, 5.2, 38], "C left in broken ligands by its first dose": [9.9, 16, 17, 18, 17, 17, 17], "at_150_°C_where_the_cycles_give_no_growth": {"left_on_each_nm2": {"O*": 13, "CHCCC*": 3.9, "H*": 0.49, "CH2C(C)CC*": 0.2}, "most_limiting_step": "CHCCC* → CHC* + C2*, in the dose and purge of O3. Its barrier on the bare face is 1.25 eV. Made ten times faster both ways, it raises the growth a few cycles later from 0.1 to 0.96, the most of 44 tried that pile up no residue. Over the last 20 of 200 more cycles the mean growth is 0.96 with that haste, and 0.1 without."}}, "r²SCAN+rVV10": {"outcomes": {"50 to 175 °C": "no growth of Ru, with solid RuO2 favoured", "200 to 500 °C": "self-limited growth", "525 to 650 °C": "self-limited growth; the precursor by itself deposits more if its residues can form RuC (which is unstable to its elements at 300 °C, and so stands for an impure film)"}, "°C": [100, 150, 200, 250, 300, 350, 400], "Ru in a cycle": [0, 0, 1.8, 3.0, 3.0, 3.0, 3.0], "Ru from the precursor alone, with no sink for its carbon": [0.008, 0, 0, 0, 0, 0, 0.0066], "Ru from the precursor alone, if its residues can form solids, and its carbon graphite, with no barrier": [0.0092, 0, 0, 0, 3.7, 4.0, 9.9], "C left in broken ligands by its first dose": [10, 12, 18, 18, 18, 17, 17], "at_175_°C_where_the_cycles_give_no_growth": {"left_on_each_nm2": {"O*": 14, "H*": 3.1, "CH2C(C)CC*": 2.0, "CHCCC*": 1.6}, "most_limiting_step": "CH2C(C)CC* → CH2CCC* + C*, in the dose and purge of O3. Its barrier on the bare face is 1.39 eV. Made ten times faster both ways, it raises the growth a few cycles later from 0.15 to 0.43, the most of 44 tried that pile up no residue. Over the last 20 of 200 more cycles the mean growth is 0.43 with that haste, and 0.15 without."}}, "optB88-vdW": {"outcomes": {"50 to 150 °C": "no growth of Ru, with solid RuO2 favoured", "175 °C": "no growth of Ru", "200 to 475 °C": "self-limited growth", "500 to 650 °C": "self-limited growth; the precursor by itself deposits more if its residues can form RuC (which is unstable to its elements at 300 °C, and so stands for an impure film)"}, "°C": [100, 150, 200, 250, 300, 350, 400], "Ru in a cycle": [0, 0, 1.1, 2.9, 2.9, 2.9, 2.9], "Ru from the precursor alone, with no sink for its carbon": [0, 0, 0, 0, 0, 0.011, 0.17], "the same if its residues can form solids": [0, 0, 0, 0, 0, 0.012, 0.24], "Ru from the precursor alone, if its residues can form solids, and its carbon graphite, with no barrier": [0, 0, 0, 0, 3.6, 4.8, 28], "C left in broken ligands by its first dose": [10, 17, 17, 17, 17, 17, 17], "at_175_°C_where_the_cycles_give_no_growth": {"left_on_each_nm2": {"O*": 10, "CHCCC*": 4.2, "C*": 0.083}, "most_limiting_step": "CHCCC* → CHC* + C2*, in the dose and purge of O3. Its barrier on the bare face is 1.34 eV. Made ten times faster both ways, it raises the growth a few cycles later from 0.086 to 1.7, the most of 42 tried that pile up no residue. Over the last 20 of 200 more cycles the mean growth is 1.8 with that haste, and 0.086 without."}}, "RPBE": {"outcomes": {"50 to 125 °C": "no growth of Ru, with solid RuO2 favoured", "150 °C": "no growth of Ru, with solid C favoured", "175 to 500 °C": "self-limited growth", "525 to 650 °C": "etching"}, "°C": [100, 150, 200, 250, 300, 350, 400], "Ru in a cycle": [0, 0, 2.1, 1.9, 1.9, 1.7, 0.78], "Ru from the precursor alone, with no sink for its carbon": [0, 0, 0, 0, 0, 0, 0], "Ru from the precursor alone, if its residues can form solids, and its carbon graphite, with no barrier": [0, 0, 0.59, 4.9, 51, 190, 560], "C left in broken ligands by its first dose": [6.9, 11, 12, 11, 8.9, 5.8, 4.1], "at_150_°C_where_the_cycles_give_no_growth": {"left_on_each_nm2": {"O*": 14, "CHCCC*": 2.3, "RuO(dmbd)*": 1.0}, "most_limiting_step": "H* + O* → OH*, in the dose and purge of H2. Its barrier on the bare face is 1.62 eV. Made ten times faster both ways, it raises the growth a few cycles later from 0.0006 to 0.12, the most of 28 tried that pile up no residue. Over the last 20 of 200 more cycles the mean growth is 0.052 with that haste, and 0.00056 without."}}, "rev-vdW-DF2, if every adsorbate crowds every other": {"50 to 200 °C": "no growth of Ru, with solid RuO2 favoured", "225 to 300 °C": "no growth of Ru, with solid C favoured", "325 to 425 °C": "self-limited growth, with solid C favoured", "450 to 650 °C": "unlimited growth, with solid C favoured; the precursor by itself deposits more if its residues can form RuC (which is unstable to its elements at 300 °C, and so stands for an impure film)"}}, "one_simulated_cycle": {"about": "Cycle 3 of rev-vdW-DF2's simulation at 300 °C, on each nm². Only the largest amounts are given.", "doses": [{"dose": "Ru(dmbd)(CO)3", "gases_given_off_less_taken_up": {"CO(g)": 8.7, "H2(g)": 8.7, "Ru(dmbd)(CO)3(g)": -2.9}, "left_after_its_purge": {"O*": 3.6, "CH2C(C)C(C)CH2*": 2.9}}, {"dose": "O3", "gases_given_off_less_taken_up": {"O2(g)": 24000000, "O3(g)": -16000000, "CO2(g)": 17, "H2(g)": 5.4, "H2O(g)": 0.3, "CO(g)": 0.059}, "left_after_its_purge": {"O*": 16}}, {"dose": "H2", "gases_given_off_less_taken_up": {"H2(g)": -12, "H2O(g)": 12}, "left_after_its_purge": {"O*": 3.7}}]}, "simulated_window_up_to_400_°C": {"rev-vdW-DF2": "175 to 400 °C", "r²SCAN+rVV10": "200 to 400 °C", "optB88-vdW": "200 to 400 °C", "RPBE": "175 to 400 °C", "agreement": "All have one, and share 200 to 400 °C.", "rev-vdW-DF2, if every adsorbate crowds every other": "none", "what the precursor's own deposition leaves of each window if its carbon can also become graphite with no barrier": {"rev-vdW-DF2": "175 to 250 °C", "r²SCAN+rVV10": "200 to 250 °C", "optB88-vdW": "200 to 250 °C", "RPBE": "175 °C"}, "caveat": "Within rev-vdW-DF2's window, a long dose of the precursor by itself favours solid C. It might go on decomposing on that solid, which the model can't show, so a real window may end far lower.", "solids_within_a_cycle": "At 300 °C rev-vdW-DF2 favours solid C after Ru(dmbd)(CO)3, by 0.78 eV an atom; and RuO2 after O3, by 0.80 eV an atom. The model keeps such atoms on top, for another dose to remove, so a real film may be less pure, or that solid."}}